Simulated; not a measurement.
{"formula": "MgVN2", "space_group": "P2/c", "property": "surface energy and band edges", "of": {"face": "(1 0 -1)", "termination": "MgVN2, with MgVN2 at 2.11 Å beneath it as cut"}, "method": {"name": "r²SCAN on a slab, with HSE06 for the band edges that are marked so", "program": "dft", "known_error": "Magnets with a gap are untested, and on ten faces of other crystals ionisation energies were on average 0.8 eV too low in r²SCAN and 0.4 eV off in HSE06, and up to 1.7 and 1.1 too low."}, "notes": ["The slab was started in the crystal's magnetic order, and no other was tried at the face.", "The band edges given are the crystal's own.", "The surface stress is rough: in our test on one face of a metal, it went from 0.8 to 1.9 N/m with the mesh and the thickness.", "The moments are sizes, for each element's outermost atoms, however deep those lie. Each is within a sphere whose radius is about 0.4 of its atom's shortest bond, so a change in that bond at the face changes the value by that alone.", "The cut breaks 11.2 Mg–N (2.16 Å), 11.2 V–N (2.07 Å) and 5.6 V–V (2.76 Å) bonds per nm², besides 5.6 V–V (3.18 Å) contacts, for the two new faces together.", "The slab's atoms weren't shaken in DFT, so any distortion that orders the orbitals at the face may have been missed. In our tests with a U on six faces whose ions have a choice of orbitals, shaking lowered two surface energies, by 12 and 23%.", "The slab is bare and stoichiometric. A learned potential (PET-OMat) chose its cut and starting positions, from which r²SCAN relaxed it, with its middle held. A reconstruction may have been missed.", "The remaining notes are on the crystal's structure and ground state.", "r²SCAN can choose the wrong magnetic order, or give one to a crystal that really has none."], "caution": "Some of these results are doubtful; see the notes after them.", "values": {"surface_energy_J_per_m2": 1.1, "ionisation_energy_eV": 3.33, "electron_affinity_eV": 3.19, "ionisation_energy_hse06_eV": 4.18, "electron_affinity_hse06_eV": 2.7, "work_function_eV": 3.28, "gap_at_face_eV": 0.0, "tensile_surface_stress_averaged_over_directions_N_per_m": 4.3, "outer_atoms_move_out_from_slab_middle_A": {"N": 0.02, "Mg": 0.03, "V": -0.22}, "moment_within_spheres_of_topmost_atoms_μB": {"V": 0.15}, "their_moment_within_spheres_in_the_crystal_μB": {"V": 0.71}}, "structure": {"cell": {"a": 5.277, "b": 2.952, "c": 5.102, "beta": 109.02}, "sites": [["Mg", "2e", 0, 0.2342, 0.25], ["V", "2f", 0.5, 0.6773, 0.25], ["N", "4g", 0.2683, 0.2615, 0.0075]], "relaxed_in": "r²SCAN", "starting_structure": "a calculated one from the Alexandria database", "slab": {"atoms": 80, "thickness_A": 21.1, "surface_cell": {"a": 5.9, "b": 6.03, "gamma": 90.0}}}, "ground_state": {"method": "r²SCAN", "program": "dft", "energy_above_hull_meV_per_atom": 28, "magnetic_order": "antiferromagnetic"}, "notes_on_the_results": {"notes": ["Relaxed in a learned potential, the crystal itself gains a little by distorting, which may have lowered this surface energy by up to 0.09 J/m².", "The slab has no gap. That may be because its faces have states of their own, but also because its d or f electrons have filled other orbitals than in the crystal, so all its values are doubtful.", "HSE06 was run on a mesh that is coarse for a slab with no gap, so its band edges are less sure.", "In HSE06 the crystal and the slab may have their open shells in different states, so its band edges are less sure.", "The remaining notes are on the crystal's structure and ground state.", "The crystal's relaxation began in space group R-3m with 4 atoms in the primitive cell, and didn't keep that symmetry.", "The pattern of the opposed spins is in doubt, since the order that was lowest in rougher runs seems to lack a change of structure by which the ground state gained.", "Against the structure on which the magnetic orders were first compared, the lowest one's relaxation shifts atoms by up to 0.21 Å.", "Calculated moments can open a gap as narrow as this crystal's in one that is really a metal, as r²SCAN's do in TaSe₂, though a real gap may also be wider."]}, "run_times": {"this_property": ["The learned potential PET-OMat, first guess at the structure, which DFT may not use (16 atoms): 10 s on 4 vCPUs (AMD EPYC).", "The learned potential PET-OMat, screening and relaxations of candidate slabs, 4 runs: from 48 s (at most 96 atoms, 1 face) to 4.1 min (at most 96 atoms, 12 faces) on 16 vCPUs (AMD EPYC), summing to 7.1 min.", "r²SCAN relaxation in a fixed cell, 7 runs (spin-polarised, cell with vacuum): from 89 s (48 atoms, 42 k-points, 5 steps) to 6.3 min (112 atoms, 10 k-points, 7 steps) on 16 vCPUs, summing to 24 min.", "r²SCAN single point, 12 runs (spin-polarised): from 8 s (16 atoms, 256 k-points) to 7.3 min (80 atoms, 90 k-points, cell with vacuum) on 16 vCPUs, summing to 24 min.", "HSE06 single point with band energies, 2 runs (16 atoms, 48 k-points, bands at 7 k-points, spin-polarised): 23 to 45 s each on 16 vCPUs (AMD EPYC).", "PBEsol+U single point, 6 runs (16 atoms, 20 k-points, spin-polarised): 5 to 12 s each on 4 vCPUs (AMD EPYC), summing to 52 s.", "PBEsol+U search for the lowest filling of the orbitals (16 atoms, 20 k-points, spin-polarised, light settings): 2.5 min on 4 vCPUs (AMD EPYC).", "r²SCAN single point with band energies (16 atoms, 48 k-points, bands at 1 k-point, spin-polarised): 13 s on 4 vCPUs (Intel Xeon).", "r²SCAN single point with band energies, 3 runs (spin-polarised): from 9 s (16 atoms, 150 k-points, bands at 1 k-point) to 9.2 min (112 atoms, 18 k-points, bands at 22 k-points, cell with vacuum) on 16 vCPUs (Intel Xeon), summing to 16 min.", "HSE06 single point, 2 runs (spin-polarised, cell with vacuum): 11 min (48 atoms, 16 k-points) and 24 min (80 atoms, 8 k-points) on 16 vCPUs (Intel Xeon).", "HSE06 single point, unfinished (80 atoms, 4 k-points, spin-polarised, cell with vacuum): 5.0 h on 16 vCPUs (Intel Xeon).", "Together these used 109 vCPU-hours.", "These runs were for 3 cuts of its faces together."]}}